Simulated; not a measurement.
{"formula": "Mg2TiO4", "space_group": "P4_122", "property": "point defect", "of": {"defect": "Ti vacancy"}, "method": {"name": "HSE06 supercell at one k-point, with the atoms held where r²SCAN left them after a search in PBEsol, and corrected for its size", "program": "VASP 6.6.1, with our DFT code for the band gap and the permittivities, and pydefect 0.10.1 for the correction", "known_error": "This sort of defect wasn't checked systematically, but donors' levels deeper than 0.1 eV were 0.3 eV from measured ones on average, and anion vacancies' 0.5 eV."}, "notes": ["Charges from +4 to −4 were calculated, in a supercell of 112 atoms whose images lie 11.9 Å apart. There, at one mean-value k-point, away from Γ, VASP relaxed 80 defect structures with PBEsol, and then, with r²SCAN, the best at each charge that the defect held. A relaxation stops, often at its first step in the second functional, once it is predicted to gain under 4 meV more in the first or 8 meV in the second, and that gain is counted. One that runs out of steps may have up to 50 meV left. The size correction (after Kumagai and Oba) uses a static permittivity of 13.0 to 18.7 by axis.", "Each charge's spin was chosen at a k-point that splits degenerate levels, and in PBEsol unless another came close there, so a higher one may be the true one. Only the nearest neighbours are listed, so longer bonds may be left out.", "The remaining notes are on the crystal's structure and ground state.", "In a wide-gap oxide of Ti, V, Nb, Ta, Mo or W, the gap in r²SCAN is typically 0 to 15% below the measured edge of absorption, by our tests."], "caution": "Some of these results are doubtful; see the notes after them.", "values": {"host_band_gap_eV": 5.23, "stable_charges": [4, 3, 1, 0, -1, -2, -3, -4], "further_charges_may_be_stable": true, "transition_levels": [{"charges": "+4/+3", "above_valence_band_eV": 0.29, "below_conduction_band_eV": 4.94}, {"charges": "+3/+1", "above_valence_band_eV": 0.51, "below_conduction_band_eV": 4.72}, {"charges": "+1/0", "above_valence_band_eV": 1.32, "below_conduction_band_eV": 3.91}, {"charges": "0/-1", "above_valence_band_eV": 2.1, "below_conduction_band_eV": 3.14}, {"charges": "-1/-2", "above_valence_band_eV": 2.36, "below_conduction_band_eV": 2.88}, {"charges": "-2/-3", "above_valence_band_eV": 2.84, "below_conduction_band_eV": 2.39}, {"charges": "-3/-4", "above_valence_band_eV": 3.17, "below_conduction_band_eV": 2.07}]}, "structure": {"cell": {"a": 5.978, "c": 8.396}, "sites": [["Mg", "4a", 0, 0.2485, 0], ["Mg", "4c", 0.2521, 0.2521, 0.375], ["Ti", "4b", 0.5, 0.2365, 0], ["O", "8d", 0.0266, 0.2627, 0.7523], ["O", "8d", 0.2607, 0.4831, 0.9834]], "relaxed_in": "r²SCAN", "starting_structure": "a calculated one from the Materials Cloud three-dimensional crystals database, as copied in the data set Massive Atomic Diversity"}, "ground_state": {"method": "r²SCAN", "program": "our DFT code", "energy_above_hull_meV_per_atom": 5, "magnetic_order": "none"}, "notes_on_the_results": {"notes": ["VASP then ran HSE06 on nine of the defect's structures and on the perfect cell, with the atoms held. Those are the states that were stable in r²SCAN or might become so, and the hybrid hasn't tested any other charge. The valence-band top is the perfect cell's highest level, moved by r²SCAN's step from its k-point to the true top, and the gap of 5.2 eV is HSE06's by our DFT code.", "As the Fermi level rises through the gap, the defect's charge goes from +4 to +3, then +1, then 0, then −1, then −2, then −3, then −4. (+4/+3) lies 0.29 eV above the valence-band top and 4.94 eV below the conduction-band bottom. (+3/+1) lies 0.51 eV above the valence-band top and 4.72 eV below the conduction-band bottom. It takes more than one electron at once (negative U), and there the charge +2 lies 0.49 eV higher. (+1/0) lies 1.32 eV above the valence-band top and 3.91 eV below the conduction-band bottom. (0/−1) lies 2.10 eV above the valence-band top and 3.14 eV below the conduction-band bottom. (−1/−2) lies 2.36 eV above the valence-band top and 2.88 eV below the conduction-band bottom. (−2/−3) lies 2.84 eV above the valence-band top and 2.39 eV below the conduction-band bottom. (−3/−4) lies 3.17 eV above the valence-band top and 2.07 eV below the conduction-band bottom.", "Counting from the valence-band top, the study from r²SCAN's energies, in the same gap, has (+4/+3) at 0.30 eV; (+3/+2) at 0.35 eV; (+2/+1) at 0.53 eV; (+1/0) at 1.48 eV; (0/−1) at 1.99 eV; (−1/−2) at 2.07 eV; (−2/−3) at 2.60 eV; (−3/−4) at 3.33 eV.", "At a charge of −4, its 6 nearest O (at first 1.89 to 2.06 Å away) move about 0.3 Å outwards. At a charge of −3, with one unpaired electron and 90% of the atoms' spin on two O, its 6 nearest O (at first 1.89 to 2.06 Å away) move about 0.25 Å outwards. At a charge of −2, with two unpaired electrons and 88% of the atoms' spin on two O, its 6 nearest O (at first 1.89 to 2.06 Å away) move about 0.25 Å outwards. At a charge of −1, with one unpaired electron and 95% of the atoms' spin on two O, its 6 nearest O (at first 1.89 to 2.06 Å away) move by up to 0.3 Å outwards and 0.2 Å inwards, and two O have formed a bond of 1.34 Å. At a charge of 0, one O atom nearby moves 1.7 Å, into the empty site, and then has 2 O at 1.46 to 1.50 Å.", "At a charge of 0, HSE06 leaves a force of 1.1 eV/Å, net of any in the perfect cell, on an atom, so that state might gain up to some tenths of an eV by relaxing.", "At a charge of −2 or above, the vacancy's holes can bond the anions around it in many ways. So further starting structures brought those anions together, or moved one towards the empty site. The most promising new structures, if any, were also relaxed in r²SCAN, and count where it finds them clearly lower. A still lower one isn't ruled out. That near the valence-band top, and at so high a charge, (+4/+3) may not lie in the gap at all, given the error of the correction for the cell's size.", "The study in r²SCAN has these doubts, which the hybrid hasn't tested. With the Fermi level at the conduction-band bottom, Mg on Ti's site and a distant vacancy of Mg together cost 3.1 eV less, so there this vacancy may turn into such a pair.", "In the study in r²SCAN, the last hole at a charge of +4 and +3 is bound hardly more deeply, if at all, than one that traps itself in the perfect crystal, which gains 0.76 eV with its self-interaction avoided. So it may belong or pass to the host, and those charges may not be stable. In such a compound of Ti, HSE06's gap may be too wide as well as too narrow, and the levels' depths err with it."]}, "run_times": {"this_property": ["Our DFT code, r²SCAN single point (28 atoms, 36 k-points): 13 s on 4 vCPUs (AMD EPYC).", "Our DFT code, HSE06 single point (28 atoms, 32 k-points): 52 s on 16 vCPUs (AMD EPYC).", "Our DFT code, r²SCAN single point with band energies (28 atoms, 64 k-points, bands at 4 k-points): 22 s on 4 vCPUs (AMD EPYC).", "Our DFT code, r²SCAN DFPT Γ-point phonons, permittivity and Born charges with their ground state (28 atoms, 36 k-points, further k-points of its own for the field's response): 76 s on 16 vCPUs (AMD EPYC).", "pydefect, finite-size charge corrections, 84 runs: 2 to 4 s each on 4 vCPUs, summing to 3.5 min.", "Its runs, timed or not, include those on the perfect crystal, and the semilocal search for the defect's structures."]}}